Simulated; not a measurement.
{"capacitor": "A film of tetragonal (P4mm) PbTiO₃ (001), 16 cation planes thick, ending in TiO₂ below and PbO above, at the polar bulk's lattice, between Ag(001) electrodes", "model": "It's a periodic stack at 0 K, which starts as one domain with abrupt, coherent interfaces, though the search may move their outermost anions. One slab of the electrode joins the film's top to the next image's bottom, which shorts the capacitor. The cell's area is 15.0 Å², each plane has 1 of the film's cations, and the electrodes are strained onto it. All but three planes at each face of the film move sideways as one, so in its middle the octahedra can't tilt, nor the film polarise in its plane. Each electrode is centred on the fourfold axis of a simple perovskite's cell, and the stack is held to whatever symmetry it has.", "method": "Plane-wave PAW DFT in VASP 6.6.1 at 520 eV, with 9 irreducible k-points, Gaussian smearing of 0.15 eV and no spin. For each face the learned potential PET-MAD proposed structures, from the registries that keep a simple perovskite's fourfold axis, at one orientation of the electrode. Where it found several low ones, they were ranked by three DFT steps each, in a film of 9 cation planes whose middle was held as in the bulk. The whole stack's atoms and its third cell vector were then relaxed in r²SCAN+rVV10, with PET-MAD proposing the steps. Every other method is a single point on that structure. A barrier is the distance from the Fermi level to the film's band edge, extrapolated to its outermost cations along the straight line of the electrostatic potential at its middle's atoms, whose slope is the field. In a polar (001) fluorite that line is fitted with a tail from each face, which falls to 31% a plane, so its field is the one that the middle would have without the faces' distortions. r²SCAN+rVV10's edges are those of a crystal that repeats the film's middle, on a Γ-centred mesh and without spin–orbit coupling. Each other method's edges are those, moved by its difference from r²SCAN+rVV10 in the bulk. r²SCAN+rVV10, PBEsol, LDA and RPBE, whose gaps are too small, are each self-consistent in the whole stack, as is TASK, whose gap is wider. The values with HSE06's edges keep r²SCAN+rVV10's potential and Fermi level in the stack. HSE06's shift of the bulk's edges is calculated with the PAW file Pb_d, and everything else with Pb_d_GW. The polarisation is the Berry phase of the crystal that repeats the middle, and the displacement field adds the electrons' response to the film's field, by PBEsol's optical permittivity. A layer's offset is null where it lacks a fifth or more of the bulk's anions. A contact is a pair within 1.2 times the sum of its covalent radii, and isn't a bond where anions lie between two metals.", "known_errors": "These ideal interfaces miss our marks against measured ones, which are rough, oxidised and full of defects. Our 52 barriers with HSE06's edges are a mean of 0.6 eV (28%) off, counting three that we couldn't calculate as wholly wrong, and their changes between electrodes 0.47 eV (94%), with 71% of signs right. In GaN the Fermi level always came out too near the valence band, by up to 1.2 eV. In our own tests, HSE06 in the whole stack differed from its edges alone by a mean of 0.15 eV, and by up to 0.7 (25%). An electrode twice as thick moved two stacks' barriers by up to 0.07 eV (3%), and Quantum ESPRESSO matched VASP's PBEsol barriers to a mean of 0.01 eV (under 1%). The barriers' changes on switching also miss our mark. Eight are a mean of 0.7 eV (130%) from measured ones, which is worse than guessing no change. SrRuO₃'s screening length on BaTiO₃ is 2.1 and 3.4 times two measured ones. An electrode twice as thick moved two stacks' changes by 0.05 eV (14 and 10%). Faces of nearly the same energy can have very different barriers, and the search can miss a lower one. Between HfO₂, Hf₀.₅Zr₀.₅O₂ and ZrO₂ on one electrode, beyond the usual shift between those films, 30% of the barriers differed by over 0.25 eV (14% of their mean), and the worst by 2.5 eV, which can reverse the change on switching. So such a difference may come from the face that was found, and not from the film or electrode.", "numerical_checks": {"polarised_upwards": "The relaxation took 7 DFT points, and left a largest force of 0.010 eV/Å. A single point with spin ended with no moment over 0.05 µB. A finer k-mesh moves PBEsol's barriers by up to 0.133 eV (7.8% of its gap), and the voltage across the film from -0.844 to -0.929 V (by 10%).", "polarised_downwards": "The relaxation took 13 DFT points, and left a largest force of 0.011 eV/Å. A single point with spin ended with no moment over 0.05 µB. A finer k-mesh moves PBEsol's barriers by up to 0.134 eV (7.9% of its gap), and the voltage across the film from -0.815 to -0.896 V (by 10%)."}, "doubts": ["The electrode is strained by up to 5.0%.", "Some of these results are doubtful; see the notes after them."], "the_film's_bulk": {"lattice": "stress-free", "atoms_in_its_cell": 5, "that_cell's_r²SCAN+rVV10_edges_A": [3.879, 3.879, 4.179], "angles_deg": [90.0, 90.0, 90.0], "gaps_eV": {"r²SCAN+rVV10": 2.04, "PBEsol": 1.7, "LDA": 1.64, "RPBE": 1.78, "TASK": 2.55, "HSE06": 2.94}, "the_polar_phase's_r²SCAN+rVV10_polarisation_across_the_film_uC_per_cm2": 91.8, "its_PBEsol_optical_permittivity": 6.77}, "the_electrodes": {"crystal": "fcc Ag", "face": "Ag(001)", "r²SCAN+rVV10_bulk_a_b_c_A": [4.084, 4.084, 4.084], "principal_strains_to_fit_the_film_percent": [-5.0, -5.0], "atomic_planes": 5, "atoms_in_its_first_plane": {"Ag": 2}}, "polarised_upwards": {"outcome": "It stays polar, with 84% of the bulk's polarisation across its middle.", "between_the_outermost_cation_planes_A": 30.88, "barriers_at_the_bottom_and_top_eV": {"HSE06's edges on r²SCAN+rVV10's line-up": {"for_electrons": [1.62, 0.7], "for_holes": [1.27, 2.19]}, "r²SCAN+rVV10": {"for_electrons": [1.1, 0.18], "for_holes": [0.9, 1.82]}, "PBEsol": {"for_electrons": [0.95, 0.1], "for_holes": [0.71, 1.55]}, "LDA": {"for_electrons": [0.89, 0.04], "for_holes": [0.71, 1.55]}, "RPBE": {"for_electrons": [0.98, 0.09], "for_holes": [0.76, 1.64]}, "TASK": {"for_electrons": [1.29, 0.18], "for_holes": [1.22, 2.33]}, "PBEsol_on_a_finer_k-mesh": {"for_electrons": [1.08, 0.15], "for_holes": [0.57, 1.5]}}, "upward_field_in_the_film_MV_per_cm": {"r²SCAN+rVV10": -3.0, "PBEsol": -2.7, "LDA": -2.7, "RPBE": -2.9, "TASK": -3.6}, "r²SCAN+rVV10_in_the_middle": {"upward_polarisation_of_its_structure_at_no_field_uC_per_cm2": 76.8, "upward_displacement_field_uC_per_cm2": 75.0, "strain_across_the_film_percent": -1.8}, "r²SCAN+rVV10_cation_planes_from_the_bottom": {"height_A": [0.0, 2.09, 4.07, 6.23, 8.17, 10.34, 12.28, 14.44, 16.38, 18.54, 20.48, 22.64, 24.58, 26.75, 28.69, 30.88], "cations'_offset_above_their_layer's_anions_A": [0.33, 0.32, 0.29, 0.36, 0.28, 0.36, 0.28, 0.36, 0.28, 0.36, 0.28, 0.37, 0.28, 0.37, 0.28, 0.38], "that_offset_in_the_bulk_A": [0.34, 0.47, 0.34, 0.47, 0.34, 0.47, 0.34, 0.47, 0.34, 0.47, 0.34, 0.47, 0.34, 0.47, 0.34, 0.47], "states_at_the_Fermi_level_per_eV_and_cation": [0.015, 0.0044, 0.0012, 0.0003, 7.3e-05, 2.6e-05, 7.9e-06, 1.2e-05, 7.6e-06, 0.00011, 0.00017, 0.0011, 0.0028, 0.017, 0.059, 0.32], "cations'_mean_Bader_charge_e": [2.24, 1.44, 2.3, 1.43, 2.3, 1.43, 2.3, 1.43, 2.3, 1.43, 2.3, 1.43, 2.3, 1.43, 2.29, 1.09]}, "r²SCAN+rVV10_interfaces": {"bottom": {"outermost_cations_to_the_electrode's_first_plane_A": 2.58, "that_plane's_buckling_A": 0.01, "outermost_non-metals'_heights_beyond_those_cations_A": {"O": [0.32, 0.34]}, "contacts_from_the_film_to_the_electrode": [{"pair": "O–Ag", "per_nm2": 13.3, "shortest_and_mean_A": [2.24, 2.24]}, {"pair": "Ti–Ag", "per_nm2": 26.6, "shortest_and_mean_A": [3.22, 3.22]}], "Bader_charge_of_the_electrode's_nearer_half_e_per_nm2": 2.37, "outermost_non-metals'_mean_Bader_charges_e": {"O": -1.18}, "search": "PET-MAD relaxed 4 structures, and DFT tried 2. In J/m² over the chosen one, as the mean of both polarities, they had 0.00, 0.25 in r²SCAN+rVV10, roughly, and 0.00, 0.32 on PET-MAD."}, "top": {"outermost_cations_to_the_electrode's_first_plane_A": 2.68, "that_plane's_buckling_A": 0.27, "outermost_non-metals'_heights_beyond_those_cations_A": {"O": [-0.38]}, "contacts_from_the_film_to_the_electrode": [{"pair": "Pb–Ag", "per_nm2": 6.6, "shortest_and_mean_A": [2.82, 2.82]}], "Bader_charge_of_the_electrode's_nearer_half_e_per_nm2": -1.06, "outermost_non-metals'_mean_Bader_charges_e": {"O": -1.18}, "search": "Of 4 structures relaxed on PET-MAD, no other was distinct and low enough to try in DFT."}}, "r²SCAN+rVV10_structure": {"formula": "Ti8O24Pb8Ag10", "cell_A": [[3.879, 0.0, 0.0], [0.0, 3.879, 0.0], [0.0, 1.939, 44.864]], "atoms_x_y_z_A": "Ag 0.00 0.00 -4.73; Ag 1.94 1.94 -4.72; Ag 0.00 1.94 -2.58; Ag 1.94 0.00 -2.57; O 0.00 1.94 -0.34; O 1.94 0.00 -0.32; Ti 1.94 1.94 0.00; O 1.94 1.94 1.77; Pb 0.00 0.00 2.09; O 1.94 0.00 3.78; O 0.00 1.94 3.78; Ti 1.94 1.94 4.07; O 1.94 1.94 5.87; Pb 0.00 0.00 6.23; O 1.94 0.00 7.89; O 0.00 1.94 7.89; Ti 1.94 1.94 8.17; O 1.94 1.94 9.97; Pb 0.00 0.00 10.34; O 1.94 0.00 12.00; O 0.00 1.94 12.00; Ti 1.94 1.94 12.28; O 1.94 1.94 14.08; Pb 0.00 0.00 14.44; O 1.94 0.00 16.10; O 0.00 1.94 16.10; Ti 1.94 1.94 16.38; O 1.94 1.94 18.18; Pb 0.00 0.00 18.54; O 1.94 0.00 20.20; O 0.00 1.94 20.20; Ti 1.94 1.94 20.48; O 1.94 1.94 22.28; Pb 0.00 0.00 22.64; O 1.94 0.00 24.30; O 0.00 1.94 24.30; Ti 1.94 1.94 24.58; O 1.94 1.94 26.38; Pb 0.00 0.00 26.75; O 1.94 0.00 28.41; O 0.00 1.94 28.41; Ti 1.94 1.94 28.69; O 1.94 1.94 30.50; Pb 0.00 0.00 30.88; Ag 1.94 1.94 33.43; Ag 0.00 0.00 33.70; Ag 1.94 0.00 35.77; Ag 0.00 1.94 35.77; Ag 0.00 0.00 37.93; Ag 1.94 1.94 37.94"}}, "polarised_downwards": {"outcome": "Its polarisation reversed.", "between_the_outermost_cation_planes_A": 30.75, "barriers_at_the_bottom_and_top_eV": {"HSE06's edges on r²SCAN+rVV10's line-up": {"for_electrons": [1.57, 0.68], "for_holes": [1.32, 2.21]}, "r²SCAN+rVV10": {"for_electrons": [1.05, 0.16], "for_holes": [0.94, 1.83]}, "PBEsol": {"for_electrons": [0.9, 0.09], "for_holes": [0.75, 1.56]}, "LDA": {"for_electrons": [0.85, 0.03], "for_holes": [0.74, 1.56]}, "RPBE": {"for_electrons": [0.93, 0.08], "for_holes": [0.8, 1.65]}, "TASK": {"for_electrons": [1.23, 0.16], "for_holes": [1.27, 2.34]}, "PBEsol_on_a_finer_k-mesh": {"for_electrons": [1.04, 0.14], "for_holes": [0.61, 1.51]}}, "upward_field_in_the_film_MV_per_cm": {"r²SCAN+rVV10": -2.9, "PBEsol": -2.6, "LDA": -2.7, "RPBE": -2.8, "TASK": -3.5}, "r²SCAN+rVV10_in_the_middle": {"upward_polarisation_of_its_structure_at_no_field_uC_per_cm2": 74.7, "upward_displacement_field_uC_per_cm2": 73.0, "strain_across_the_film_percent": -2.1}, "r²SCAN+rVV10_cation_planes_from_the_bottom": {"height_A": [0.0, 2.07, 4.05, 6.19, 8.13, 10.28, 12.22, 14.37, 16.31, 18.46, 20.4, 22.55, 24.48, 26.64, 28.58, 30.75], "cations'_offset_above_their_layer's_anions_A": [0.32, 0.3, 0.29, 0.35, 0.27, 0.35, 0.27, 0.35, 0.27, 0.35, 0.27, 0.35, 0.27, 0.36, 0.27, 0.36], "that_offset_in_the_bulk_A": [-0.34, -0.47, -0.34, -0.47, -0.34, -0.47, -0.34, -0.47, -0.34, -0.47, -0.34, -0.47, -0.34, -0.47, -0.34, -0.47], "states_at_the_Fermi_level_per_eV_and_cation": [0.017, 0.0044, 0.0014, 0.0003, 8.3e-05, 2.7e-05, 9e-06, 1.3e-05, 8e-06, 0.00011, 0.00018, 0.0012, 0.0029, 0.017, 0.059, 0.32], "cations'_mean_Bader_charge_e": [2.24, 1.44, 2.3, 1.43, 2.3, 1.43, 2.3, 1.43, 2.3, 1.43, 2.3, 1.43, 2.3, 1.43, 2.3, 1.1]}, "r²SCAN+rVV10_interfaces": {"bottom": {"outermost_cations_to_the_electrode's_first_plane_A": 2.57, "that_plane's_buckling_A": 0.02, "outermost_non-metals'_heights_beyond_those_cations_A": {"O": [0.31, 0.34]}, "contacts_from_the_film_to_the_electrode": [{"pair": "O–Ag", "per_nm2": 13.3, "shortest_and_mean_A": [2.24, 2.24]}, {"pair": "Ti–Ag", "per_nm2": 26.6, "shortest_and_mean_A": [3.21, 3.22]}], "the_film_is_reconstructed_here": "Its atoms under the outermost cations lie up to 0.5 Å from the bulk's sites.", "Bader_charge_of_the_electrode's_nearer_half_e_per_nm2": 2.31, "outermost_non-metals'_mean_Bader_charges_e": {"O": -1.19}, "search": "PET-MAD relaxed 4 structures, and DFT tried 2. In J/m² over the chosen one, as the mean of both polarities, they had 0.00, 0.25 in r²SCAN+rVV10, roughly, and 0.00, 0.32 on PET-MAD."}, "top": {"outermost_cations_to_the_electrode's_first_plane_A": 2.69, "that_plane's_buckling_A": 0.26, "outermost_non-metals'_heights_beyond_those_cations_A": {"O": [-0.36]}, "contacts_from_the_film_to_the_electrode": [{"pair": "Pb–Ag", "per_nm2": 6.6, "shortest_and_mean_A": [2.82, 2.82]}], "the_film_is_reconstructed_here": "Its atoms under the outermost cations lie up to 0.9 Å from the bulk's sites.", "Bader_charge_of_the_electrode's_nearer_half_e_per_nm2": -1.05, "outermost_non-metals'_mean_Bader_charges_e": {"O": -1.18}, "search": "Of 4 structures relaxed on PET-MAD, no other was distinct and low enough to try in DFT."}}, "r²SCAN+rVV10_structure": {"formula": "Pb8O24Ti8Ag10", "cell_A": [[3.879, 0.0, 0.0], [0.0, 3.879, 0.0], [0.0, 1.939, 44.727]], "atoms_x_y_z_A": "Ag 0.00 1.94 -6.92; Ag 1.94 0.00 -6.91; Ag 0.00 0.00 -4.72; Ag 1.94 1.94 -4.71; Ag 0.00 1.94 -2.58; Ag 1.94 0.00 -2.56; O 0.00 1.94 -0.34; O 1.94 0.00 -0.31; Ti 1.94 1.94 0.00; O 1.94 1.94 1.77; Pb 0.00 0.00 2.07; O 0.00 1.94 3.76; O 1.94 0.00 3.77; Ti 1.94 1.94 4.05; O 1.94 1.94 5.85; Pb 0.00 0.00 6.19; O 1.94 0.00 7.86; O 0.00 1.94 7.86; Ti 1.94 1.94 8.13; O 1.94 1.94 9.93; Pb 0.00 0.00 10.28; O 1.94 0.00 11.95; O 0.00 1.94 11.95; Ti 1.94 1.94 12.22; O 1.94 1.94 14.02; Pb 0.00 0.00 14.37; O 1.94 0.00 16.04; O 0.00 1.94 16.04; Ti 1.94 1.94 16.31; O 1.94 1.94 18.11; Pb 0.00 0.00 18.46; O 1.94 0.00 20.12; O 0.00 1.94 20.13; Ti 1.94 1.94 20.40; O 1.94 1.94 22.20; Pb 0.00 0.00 22.55; O 1.94 0.00 24.21; O 0.00 1.94 24.21; Ti 1.94 1.94 24.48; O 1.94 1.94 26.28; Pb 0.00 0.00 26.64; O 1.94 0.00 28.31; O 0.00 1.94 28.31; Ti 1.94 1.94 28.58; O 1.94 1.94 30.39; Pb 0.00 0.00 30.75; Ag 1.94 1.94 33.31; Ag 0.00 0.00 33.57; Ag 0.00 1.94 35.64; Ag 1.94 0.00 35.65"}}, "notes_on_the_results": {"doubts": ["With the film polarised upwards, a finer k-mesh moves PBEsol's barriers by up to 0.133 eV (7.8% of its gap), and the voltage across the film from -0.844 to -0.929 V (by 10%).", "With the film polarised upwards, in r²SCAN+rVV10 a band edge at a face is within 0.3 eV of the Fermi level or past it, so carriers may spill into the film and screen it more than they would with the true gap.", "With the film polarised downwards, it didn't keep its starting state throughout. Its polarisation reversed.", "With the film polarised downwards, a finer k-mesh moves PBEsol's barriers by up to 0.134 eV (7.9% of its gap), and the voltage across the film from -0.815 to -0.896 V (by 10%).", "With the film polarised downwards, in r²SCAN+rVV10 a band edge at a face is within 0.3 eV of the Fermi level or past it, so carriers may spill into the film and screen it more than they would with the true gap."]}, "run_times": ["r²SCAN+rVV10 relaxation of the film's bulk crystal in VASP (5 atoms): 538 s on 32 vCPUs (AMD EPYC).", "r²SCAN+rVV10, PBEsol, LDA, RPBE, TASK band edges of the film's bulk crystal in VASP (5 atoms): 48 s on 32 vCPUs (AMD EPYC).", "r²SCAN+rVV10, HSE06 band edges of the film's bulk crystal in VASP (5 atoms): 689 s on 32 vCPUs (AMD EPYC).", "r²SCAN+rVV10 Berry phases and PBEsol optical permittivity of the film's bulk crystal in VASP (5 atoms): 880 s on 32 vCPUs (AMD EPYC).", "r²SCAN+rVV10 relaxation of an electrode's bulk crystal in VASP (4 atoms): 285 s on 16 vCPUs (AMD EPYC).", "search for an interface's structure with the learned potential PET-MAD, 4 runs (27 to 28 atoms): 25 to 36 s each on 8 vCPUs (AMD EPYC, Intel Xeon).", "first relaxation of a capacitor with the learned potential PET-MAD, 4 runs (33 to 50 atoms): 10 to 17 s each on 8 vCPUs (AMD EPYC, Intel Xeon).", "r²SCAN+rVV10 relaxation of a capacitor in VASP, with steps from PET-MAD, 5 runs (33 to 50 atoms): 486 to 3,078 s each on 32 vCPUs (AMD EPYC, Intel Xeon).", "r²SCAN+rVV10 single point of a capacitor in VASP, with Bader charges by critic2, 2 runs (50 atoms): 355 to 507 s each on 32 vCPUs (AMD EPYC).", "PBEsol, LDA, RPBE single points of a capacitor in VASP, 2 runs (50 atoms): 515 to 655 s each on 32 vCPUs (AMD EPYC).", "PBEsol single point of a capacitor in VASP, 2 runs (50 atoms): 581 to 683 s each on 32 vCPUs (AMD EPYC, Intel Xeon).", "r²SCAN+rVV10 single point of a capacitor with spin in VASP, 2 runs (50 atoms): 937 to 1,184 s each on 32 vCPUs (Intel Xeon).", "TASK single point of a capacitor in VASP, 2 runs (50 atoms): 462 to 468 s each on 32 vCPUs (AMD EPYC).", "r²SCAN+rVV10 band edges and Berry phase of a crystal that repeats the film's middle in VASP, 2 runs (5 atoms): 105 to 177 s each on 32 vCPUs (AMD EPYC)."]}